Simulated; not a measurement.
{"formula": "Pd", "space_group": "R-3m", "property": "magnetic ground state among collinear orders", "method": {"name": "r²SCAN", "program": "dft", "known_error": "On metals with no moment on V to Ni or in an f shell in our tests, it told rightly whether a magnet has a net moment or is an antiferromagnet in 4 of 7, gave moments to 7 of 18 that have no magnetic order, and made weak magnets' moments several times too large. Its competing phases and elements may have used one too. Put on one zero, their energies agreed within 0.13 meV per atom in nine of ten, but about one magnetic run in fifty ended in another state."}, "notes": ["The moments are spins alone, and a site's is that within a sphere whose radius is about 0.4 of its atom's shortest bond.", "A label such as Pd1 counts that element's sites, in the structure's order."], "caution": "Some of these results are doubtful; see the notes after them.", "values": {"magnetic_order": "ferromagnetic", "kind_of_order_is_decided_in_this_method": true, "net_moment_μB_per_formula_unit": 0.42, "magnetisation_T": 0.33, "site_moments_μB": {"Pd1": 0.44, "Pd2": 0.45}, "spin_polarisation_at_fermi_level_percent": -81, "list_of_orders": [{"order": "parallel spins", "energy_meV_per_magnetic_atom": 0}, {"order": "spins opposed in all of the Pd2–Pd2 pairs at 2.79 Å (0.3 μB on Pd)", "energy_meV_per_magnetic_atom": 19.3}, {"order": "no moments", "energy_meV_per_magnetic_atom": 24}]}, "structure": {"cell": {"a": 2.757, "c": 20.512}, "sites": [["Pd", "3a", 0, 0, 0], ["Pd", "6c", 0, 0, 0.2225]], "relaxed_in": "r²SCAN", "starting_structure": "a calculated one from the Alexandria database"}, "ground_state": {"method": "r²SCAN", "program": "dft", "energy_above_hull_meV_per_atom": 19}, "notes_on_the_results": {"notes": ["By their coarse meshes of k-points, the list's energies can be several meV off.", "The polarisation is averaged over about 0.1 eV, and is negative since it favours the minority spin.", "Another structure of this formula, a measured one (COD 9008478) in space group Fm-3m, lies 18 meV per atom below the crystal.", "DFT often gives a metal weak moments that the real one lacks, so this one's may not be real.", "This is the lowest state found from ten collinear starts. The list's distances and energies, per Pd, are from rougher runs with fewer k-points, on the structure relaxed from parallel spins. With the two compared states relaxed and with the full k-points, the best other state lies 15.2 meV per Pd higher."]}}